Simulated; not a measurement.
{"formula": "NiAu2Sb6", "space_group": "P-31m", "property": "Mössbauer parameters", "of": {"nucleus": "121Sb"}, "method": {"name": "r²SCAN+rVV10", "program": "dft", "known_error": "In our tests its isomer shifts missed 16 measured ones by 0.5 mm/s on average, and its quadrupole couplings missed 83 measured ones of various elements, three of them Sb's, by 10% in the median."}, "notes": ["The parameters are for atoms at rest. Velocities are for the γ ray of 37.13 keV. The coupling is eQVzz, for the ground level's tabulated quadrupole moment Q of −543 mb (Stone, IAEA, INDC(NDS)-0833, 2021).", "The isomer shift is against InSb, from the density at the nucleus by a straight line that is fitted to the measured shifts of 16 sites. In our tests that line put InSb itself at +0.47 mm/s, and not at zero. How well it ranks similar crystals hasn't been tested.", "Spin–orbit coupling is left out, which can move the gradients at and beside Au and Sb. In our tests it moved some heavy elements' by next to nothing, and Bi's in Bi₂Se₃ by over half."], "values": {"sites": {"Sb": {"isomer_shift_mm_per_s": -1.82, "quadrupole_coupling_mm_per_s": 2.98, "Vzz_1e21_V_per_m2": -6.79, "asymmetry": 0.64, "Vzz_axis": "towards a neighbouring Ni"}}}, "structure": {"cell": {"a": 6.828, "c": 5.441}, "sites": [["Ni", "1a", 0, 0, 0], ["Au", "2d", "1/3", "2/3", 0.5], ["Sb", "6k", 0.3468, 0, 0.1983]], "relaxed_in": "r²SCAN+rVV10", "starting_structure": "a calculated one from the Alexandria database"}, "ground_state": {"method": "r²SCAN+rVV10", "program": "dft", "energy_above_hull_meV_per_atom": 80, "magnetic_order": "none"}, "notes_on_the_results": {"notes": ["By Löwdin's projections, Sb's valence shell holds 1.81 s and 3.33 p electrons, of which the p orbital along the axis of Vzz holds 1.15 electrons, and the two across it 1.09 each on average. These counts move charge from anions to cations, so they compare only between sites with like neighbours, and to about 0.03 electron. In our tests an imbalance of under 0.2 electron followed the gradient poorly. In a few test crystals an s electron was worth about −19 mm/s of shift, and a p electron +1."]}, "run_times": {"this_property": ["r²SCAN+rVV10 single point with electric field gradients, 2 runs (9 atoms): 14 s (1,200 k-points) and 25 s (2,160 k-points) on 16 vCPUs (AMD EPYC).", "r²SCAN+rVV10 single point (9 atoms, 576 k-points): 12 s on 16 vCPUs (AMD EPYC).", "Together these used 14 vCPU-minutes."]}}